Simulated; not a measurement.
{"formula": "Ni2InSn2", "space_group": "Pmmn", "property": "optical response and colour of a metal", "method": {"name": "r²SCAN", "program": "dft", "known_error": "In our tests on 21 metals, its reflectance near 633 nm missed the measured one by 4 percentage points in the median, but by 19 to 28 in copper, TiN and AuAl₂, and in an earlier test by 38 in VN."}, "notes": ["The spectrum is that of independent particles, without local fields or spin–orbit coupling. The free electrons' damping isn't calculated, but taken as 0.1 eV. The transitions between bands are smeared by 0.1 eV, and their lifetimes, which would smooth peaks and dips, are left out.", "A reflectance is a flat surface's at normal incidence, and the colour is that of its mirror reflection in daylight. They and ε are means over polarisations. The film is free-standing and has that mean ε, and the sunlight is AM1.5G. The sphere is far smaller than the wavelength, and a value for a range is a mean over photon energy.", "The lowest plasmon is taken as the first energy at which ε₁ rises through zero with an ε₂ under 2, or under 5 if that zero is sharp. The strongest peak of energy loss can lie far higher. Over 8 eV ε₁ often grazes zero, so the plasmon can be many eV wide, and another zero could have counted. Its energy hasn't been tested against measurement."], "values": {"unscreened_plasma_energy_of_free_electrons_eV": 4.8, "least_unscreened_plasma_energy_over_polarisations_eV": 3.5, "polarisation_of_plasmon_and_onset": "along b", "lowest_plasmon_eV": 13.82, "interband_onset_eV": null, "reflectance_percent": {"450 nm": 47, "550 nm": 61, "633 nm": 64, "650 nm": 64}, "permittivity_at_633_nm": {"ε1": -8.2, "ε2": 25}, "interband_ε2": {"0.5 eV": 47, "0.75 eV": 47, "1 eV": 42, "1.25 eV": 37, "1.5 eV": 31, "2 eV": 23, "3 eV": 11, "5 eV": 8.9}, "plasmonic_quality_−ε1/ε2_at_633_nm": 0.33, "colour_CIELAB": {"L*": 82, "a*": -1, "b*": 13, "C*": 13}, "sunlight_absorbed_by_an_opaque_piece_percent": 38, "daylight_through_a_10_nm_film_percent": 24, "width_of_hyperbolic_range_eV": 0.0, "absorption_of_a_small_sphere_in_water_um2_per_um3": {"400 to 700 nm": 17, "700 to 1350 nm": 4.2}, "mean_interband_ε2_from_800_to_2500_nm": 41}, "structure": {"origin_choice": 2, "cell": {"a": 4.39, "b": 4.476, "c": 9.167}, "sites": [["Ni", "2a", 0.25, 0.25, 0.0059], ["Ni", "2a", 0.25, 0.25, 0.3362], ["In", "2b", 0.25, 0.75, 0.172], ["Sn", "2b", 0.25, 0.75, 0.497], ["Sn", "2b", 0.25, 0.75, 0.8334]], "relaxed_in": "r²SCAN", "starting_structure": "a calculated one from the Alexandria database"}, "ground_state": {"method": "r²SCAN", "program": "dft", "energy_above_hull_meV_per_atom": 93, "magnetic_order": "none"}, "notes_on_the_results": {"notes": ["The free electrons' plasma energy is 4.80 eV (5.3 along a, 5.3 along b and 3.5 along c). The plasmon is given for light polarised along b, where the crystal conducts best. That polarisation's ε₁ first rises through zero at 2.87 eV, but with an ε₂ of 12 that is too damped to count as a plasmon. The lowest zero that is sharp, or has little loss, is the plasmon at 13.82 eV.", "Up to 8 eV, the mean ε₂ of the transitions between bands has a local peak of 22 at 3.7 eV. For light polarised along b, the ε₂ of the transitions between bands is already over 1 at 0.3 eV, the lowest energy that is looked at, so no onset is given. A clear window, in which it stays under 1 just above the plasmon, is looked for only where the plasmon lies under 5 eV.", "At 633 nm, depending on the polarisation, it reflects 63% along a, 62% along b and 66% along c, a contrast of 4 points.", "Between 0.5 and 5 eV, a small sphere of it in water absorbs with its most prominent peak at 2.96 eV, where its cross-section for each volume is 25 μm² per μm³ and ε is 0.68 + 11i. By 5 eV that cross-section has risen further, to 56. The sphere's plasmon needs ε₁ near −3.5 and a small ε₂.", "From 0.55 eV to 1.16 eV, ε₁ is negative for one polarisation and positive for another, and that is the widest of several such stretches. But to count as hyperbolic it has to be larger in size than ε₂ in both, and no such range is 0.05 eV wide. Within that stretch it comes nearest at 0.67 eV, where ε is −32 + 54i along a, −26 + 44i along b and 7.9 + 64i along c."]}, "run_times": {"this_property": ["r²SCAN single point with independent-particle optics (10 atoms, 360 k-points, 180-point k-mesh for the optics, 154 bands, k·p interpolation between the k-points): 3.2 min on 4 vCPUs (Intel Xeon)."]}}